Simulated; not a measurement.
{"reaction": "MoO2Cl2(NH2Me) → MoO2Cl2 + MeNH2", "what": "Loss of NH2Me from dichloro(methylamine)dioxomolybdenum as a neutral molecule, in the gas", "ligands": {"NH2Me": "methylamine"}, "about": "Each species is calculated as one uncharged molecule in vacuum, in its lowest form found, whatever its form in a real solid, liquid or vapour. Molecules are chosen to fill series, and some have never been made.", "series": ["Loss of L from MoO2Cl2L as a neutral molecule, in the gas"], "method": {"program": "The DFT code, in Gaussian basis sets, with all electrons and scalar relativity (X2C).", "structures": "Shapes, conformers and spins were searched with the learned potential OrbMol-v2. The lowest few of each spin were then relaxed in PBE0-D3(BJ), which also gave the harmonic vibrations. That used x2c-TZVPPall on C and H, and the energies' basis on other atoms.", "energies": "Single points on those structures, each with a search for lower electronic states, in x2c-TZVPPall (quadruple zeta from K on) with added diffuse functions, and with no counterpoise correction. Open shells are unrestricted, and so is a singlet where that lowers it. Each species has the spin that is lowest in ωB97M-V, which is the main method. ωB97M(2) is a double hybrid.", "CCSD(T)": "On restricted Hartree–Fock orbitals, in x2c-TZVPPall, plus MP2's change on going to x2c-QZVPPall with added diffuse functions. Hf to Hg instead have cc-pwCVTZ-PP and cc-pwCVQZ-PP, with core potentials. The valence is correlated, with any shells just under it, and the rest is frozen. It isn't extrapolated to a complete basis.", "thermal_terms": "An ideal gas at 1 bar, of rigid rotors with PBE0-D3(BJ)'s unscaled harmonic vibrations. The entropy of modes under about 100 cm⁻¹ is damped by Grimme's formula. Only one conformer counts, so entropies and free energies of floppy molecules are rough. All the methods share these terms, and the spin–orbit shift.", "charges_and_bond_orders": "Intrinsic charges and spin populations come from the DFT code's own form of intrinsic atomic orbitals, and bond orders are Wiberg–Mayer indices in similar orbitals.", "spin_orbit_coupling": "Its shift is that of self-consistent two-component PBE0, in a triple-zeta basis with spin–orbit core potentials on heavy atoms. A light degenerate radical has its first-order lowering instead, and a free F, Cl or Br atom has its hydride's shift plus that lowering (an atom's from the DFT code's built-in PBE atom)."}, "check_against_measurements": "On 25 measured binding enthalpies of neutral ligands (mostly CO on transition metals, and amines and ethers on group 13), ωB97M-V is off by a mean of 13 kJ/mol (12%), and misses the marks that were set beforehand. Its changes between like molecules are 52% off, and 23 of the 27 clear ones have the right sign. The other methods' mean errors are PBE0-D3(BJ) 14% (a miss), r²SCAN-D4 17% (a miss), ωB97M(2) 27% (a miss), CCSD(T) 9.9% on 18. CCSD(T)'s leaves out 2 cases with a free Cu atom or opposed spins, withheld by a rule made after this check showed that such values can be far off.", "check_of_the_search": "Of 139 random reactions that were searched again, with 2.5 times the effort and other random starts, 0 of 263 species and 2 of 32 saddles came out over 4 kJ/mol lower. The largest fall in a barrier was 41 kJ/mol (13%). The reaction enthalpies moved by a mean of 0.1 kJ/mol (0.04%). That leaves out 1 whose repeat hadn't ended.", "products_less_reactants": {"enthalpy_at_298_K_kJ_per_mol": {"ωB97M-V": 85.1, "PBE0-D3(BJ)": 85.0, "r²SCAN-D4": 85.0, "ωB97M(2)": 88.3, "CCSD(T)": 90.6}, "agreement": "The 5 values agree on its sign. They span 6 kJ/mol, or 7% of ωB97M-V's.", "its_parts_kJ_per_mol": {"ωB97M-V electronic energy": 94.7, "spin–orbit shift": 0.0, "PBE0-D3(BJ) zero-point energy": -11.1, "heating to 298 K": 1.6}, "PBE0-D3(BJ)_entropy_at_298_K_J_per_mol_K": 167, "ωB97M-V_Gibbs_energy_at_1_bar_kJ_per_mol": {"298 K": 35, "500 K": 1, "700 K": -33}, "D3(BJ)_dispersion's_part_of_PBE0's_value_kJ_per_mol": 15.2}, "the_broken_bond_in_PBE0-D3(BJ)": {"ligand": "NH2Me", "distances_Å": {"Mo–N": 2.285}, "bond_order": 0.36, "relaxed_force_constant_N_per_m": 108, "ligand's_intrinsic_charge_e": 0.25, "ligand's_Bader_charge_e": 0.18, "electronic_energy_to_part_the_unrelaxed_fragments_kJ_per_mol": 153, "their_relaxation_afterwards_kJ_per_mol": {"the rest": -57, "the ligand": -2}}, "ceilings_on_the_rate": {"method": "A rough ceiling, as no path was searched: the equilibrium constant, times the rate at which the two products would rejoin if every collision of hard spheres 5 Å across did so, and at most kT/h. A barrier to rejoining, a change of spin or the need to line up makes the real rate lower, perhaps by powers of ten. It's the forward rate alone, in the high-pressure limit, so a small molecule at a reactor's pressure can be far slower, and a surface far faster. The rates aren't checked against measurements, and an error of 10 kJ/mol changes one 8-fold at 300 °C. The methods share their entropies, whose error can be tenfold too, and isn't in the spread.", "200 °C": {"log10_of_the_rate_per_s": {"ωB97M-V": 9.3, "PBE0-D3(BJ)": 9.3, "r²SCAN-D4": 9.3, "ωB97M(2)": 8.9, "CCSD(T)": 8.7}, "spread_across_methods_in_powers_of_ten": 0.6, "in_ωB97M-V": {"set_by": "the products' parting", "ΔH_kJ_per_mol": 83, "log10_of_the_prefactor_of_exp(−ΔH/RT)_per_s": 18.5}}, "300 °C": {"log10_of_the_rate_per_s": {"ωB97M-V": 10.9, "PBE0-D3(BJ)": 10.9, "r²SCAN-D4": 10.9, "ωB97M(2)": 10.6, "CCSD(T)": 10.4}, "spread_across_methods_in_powers_of_ten": 0.5, "in_ωB97M-V": {"set_by": "the products' parting", "ΔH_kJ_per_mol": 82, "log10_of_the_prefactor_of_exp(−ΔH/RT)_per_s": 18.4}}, "400 °C": {"log10_of_the_rate_per_s": {"ωB97M-V": 12.0, "PBE0-D3(BJ)": 12.0, "r²SCAN-D4": 12.0, "ωB97M(2)": 11.8, "CCSD(T)": 11.6}, "spread_across_methods_in_powers_of_ten": 0.4, "in_ωB97M-V": {"set_by": "the products' parting", "ΔH_kJ_per_mol": 81, "log10_of_the_prefactor_of_exp(−ΔH/RT)_per_s": 18.3}}}, "species": [{"species": "MoO2Cl2(NH2Me)", "name": "dichloro(methylamine)dioxomolybdenum", "formula": "CH5Cl2MoNO2", "spin": "singlet", "starts_relaxed": {"by the learned potential": 40, "by DFT, until clearly higher": 4}, "in_PBE0-D3(BJ)": {"bonds_to_the_centre": [{"ligand": "O", "count": 2, "distances_Å": {"Mo–O": 1.673}, "bond_order": 1.83, "relaxed_force_constant_N_per_m": 814, "ligand's_intrinsic_charge_e": -0.51}, {"ligand": "Cl", "count": 1, "distances_Å": {"Mo–Cl": 2.28}, "bond_order": 0.8, "relaxed_force_constant_N_per_m": 243, "ligand's_intrinsic_charge_e": -0.36}, {"ligand": "Cl", "count": 1, "distances_Å": {"Mo–Cl": 2.345}, "bond_order": 0.67, "relaxed_force_constant_N_per_m": 178, "ligand's_intrinsic_charge_e": -0.46}, {"ligand": "NH2Me", "count": 1, "distances_Å": {"Mo–N": 2.285}, "bond_order": 0.36, "relaxed_force_constant_N_per_m": 108, "ligand's_intrinsic_charge_e": 0.25}], "angles_degrees": {"Cl–Mo–Cl": [91], "Cl–Mo–N": [76, 167], "Cl–Mo–O": [103, 104, 122], "N–Mo–O": [84], "O–Mo–O": [110]}, "centre's_charge_e": {"intrinsic": 1.59, "Bader": 2.53}, "dipole_moment_D": 5.59, "highest_filled_level_eV": -8.65, "orbital_gap_eV": 5.39, "zero_point_energy_kJ_per_mol": 204.3, "entropy_at_298_K_J_per_mol_K": 412, "strongest_harmonic_infrared_bands_[cm⁻¹,km/mol]": [[410, 149], [1004, 166], [1041, 74], [1050, 45], [1066, 107]], "atoms_Å": "Mo 0.000 0.000 0.000; O 1.423 -0.830 0.292; O -0.808 -0.709 -1.282; Cl -1.301 -0.522 1.799; Cl -0.215 2.286 0.477; C 1.838 0.112 -2.614; N 1.217 1.020 -1.642; H 2.408 0.659 -3.367; H 1.056 -0.469 -3.099; H 2.497 -0.572 -2.083; H 0.594 1.675 -2.101; H 1.917 1.585 -1.173"}}, {"species": "MoO2Cl2", "name": "dichlorodioxomolybdenum", "formula": "Cl2MoO2", "spin": "singlet", "starts_relaxed": {"by the learned potential": 16, "by DFT, until clearly higher": 3}, "in_PBE0-D3(BJ)": {"bonds_to_the_centre": [{"ligand": "O", "count": 2, "distances_Å": {"Mo–O": 1.66}, "bond_order": 1.88, "relaxed_force_constant_N_per_m": 878, "ligand's_intrinsic_charge_e": -0.46}, {"ligand": "Cl", "count": 2, "distances_Å": {"Mo–Cl": 2.246}, "bond_order": 0.85, "relaxed_force_constant_N_per_m": 282, "ligand's_intrinsic_charge_e": -0.33}], "angles_degrees": {"Cl–Mo–Cl": [111], "Cl–Mo–O": [110], "O–Mo–O": [107]}, "centre's_charge_e": {"intrinsic": 1.57, "Bader": 2.49}, "dipole_moment_D": 1.17, "highest_filled_level_eV": -9.98, "orbital_gap_eV": 6.18, "zero_point_energy_kJ_per_mol": 24.6, "entropy_at_298_K_J_per_mol_K": 338, "strongest_harmonic_infrared_bands_[cm⁻¹,km/mol]": [[243, 3], [447, 30], [462, 118], [1036, 182], [1073, 121]], "atoms_Å": "Mo 0.000 0.000 0.000; O -0.266 -1.165 -1.152; O -1.480 0.655 0.369; Cl 0.886 -0.942 1.836; Cl 1.343 1.594 -0.836"}}, {"species": "MeNH2", "name": "methylamine", "formula": "CH5N", "smiles": "CN", "spin": "singlet"}], "run_times": ["search over shapes, conformers and spins, with the learned potential OrbMol-v2, 3 runs (5 to 12 atoms): 12 to 54 s each on 4 vCPUs (AMD EPYC, Intel Xeon).", "PBE0-D3(BJ) relaxations and vibrations, in the DFT code (12 atoms): 207 s on 8 vCPUs (AMD EPYC).", "single points in four functionals, with PBE0's charges and bond orders, in the DFT code (12 atoms): 54 s on 8 vCPUs (AMD EPYC).", "PBE0-D3(BJ) relaxations and vibrations, in the DFT code, 2 runs (5 to 7 atoms): 18 to 180 s each on 4 vCPUs (AMD EPYC).", "single points in four functionals, with PBE0's charges and bond orders, in the DFT code, 2 runs (5 to 7 atoms): 11 to 33 s each on 4 vCPUs (AMD EPYC).", "PBE0 single points without and with spin–orbit coupling, in the DFT code, 3 runs (5 to 12 atoms): 3 to 12 s each on 4 vCPUs (AMD EPYC).", "CCSD(T) in a triple-zeta basis, and MP2 in a quadruple-zeta one, in the DFT code (12 atoms): 139 s on 16 vCPUs (AMD EPYC).", "CCSD(T) in a triple-zeta basis, and MP2 in a quadruple-zeta one, in the DFT code (5 atoms): 23 s on 8 vCPUs (AMD EPYC).", "CCSD(T) in a triple-zeta basis, and MP2 in a quadruple-zeta one, in the DFT code (7 atoms): 5 s on 4 vCPUs (AMD EPYC).", "PBE0-D3(BJ) single points of the two unrelaxed fragments, in the DFT code (5 atoms): 7 s on 4 vCPUs (AMD EPYC)."]}